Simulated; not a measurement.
{"formula": "Mg2ZnO3", "space_group": "Cmc2_1", "property": "point defect", "of": {"defect": "interstitial H"}, "method": {"name": "r²SCAN supercell at one k-point, searched from several starting structures in PBEsol, corrected for its size, and set against HSE06's band edges", "program": "VASP 6.6.1, with our DFT code for the band edges and the permittivity, and pydefect 0.10.1 for the correction", "known_error": "Hydrogen's levels were 0.07 eV from measured ones on average in eight semiconductors, though in wide gaps it came out deep where a shallow state is also seen; formation energies were 0.5 eV off for Schottky and Frenkel pairs, nearly all in halides, and a like calculation of neutral oxygen vacancies was 0.8 eV off."}, "notes": ["Charges from +1 to −1 were calculated, in a supercell of 72 atoms whose images lie 9.8 Å apart. There, at one mean-value k-point, away from Γ, VASP relaxed twelve defect structures with PBEsol, and then, with r²SCAN, the best at each charge that the defect held. A relaxation stops, often at its first step in the second functional, once it is predicted to gain under 4 meV more in the first or 8 meV in the second, and that gain is counted. One that runs out of steps may have up to 50 meV left. The size correction (after Kumagai and Oba) uses a static permittivity of 6.1 to 7.3 by axis.", "Only its likeliest places were calculated, so a lower one may have been missed. Only the nearest neighbours are listed, so longer bonds may be left out. HSE06 often makes so wide a gap too narrow, by a few tenths of an eV or, in the widest, by over 2 eV, so levels may lie further from one edge or both than is given, and one just inside the true gap may be missed. The edges' error also passes into the formation energies of charged states, and of those with a shallow or localised carrier.", "The remaining notes are on the crystal's structure and ground state.", "The gap in r²SCAN is typically 20 to 30% too narrow, by our tests."], "caution": "The crystal's structure or ground state is in some doubt; see the notes after the results.", "structure": {"cell": {"a": 9.781, "b": 5.645, "c": 5.131}, "sites": [["Mg", "8b", 0.1663, 0.168, 0], ["Zn", "4a", 0, 0.3324, 0.4979], ["O", "4a", 0, 0.3329, 0.8865], ["O", "8b", 0.1677, 0.1648, 0.3856]], "relaxed_in": "r²SCAN", "starting_structure": "a calculated one from the Alexandria database"}, "values": {"host_band_gap_eV": 4.3, "stable_charges": [1, -1], "transition_levels": [{"charges": "+1/-1", "above_valence_band_eV": 3.8, "below_conduction_band_eV": 0.5}], "formation_energy_with_fermi_level_at_valence_band_top_eV": {"+1": -1.24, "-1": 6.37}, "formation_energy_with_fermi_level_in_mid_gap_eV": 0.91, "growth_for_these_energies": {"favours_the_defect": "most", "chemical_potentials_from_elements_at_0_K_eV": {"H": -0.71}, "in_equilibrium_with": ["H₂ gas at 1000 K and 1 bar"]}}, "ground_state": {"method": "r²SCAN", "program": "our DFT code", "energy_above_hull_meV_per_atom": 72, "magnetic_order": "none"}, "notes_on_the_results": {"notes": ["Aligned by the mean electrostatic potential, HSE06's valence-band top lies 0.87 eV below r²SCAN's, and its conduction-band bottom 0.26 eV above r²SCAN's, whose gap is 3.17 eV with the supercell's settings. Unless it is said below, a deep level stays put while those edges move, so its depth changes by that edge's shift.", "The level (+1/−1) takes more than one electron at once (negative U), and there the charge 0 lies 0.39 eV higher by a hydrogen-like estimate.", "At a charge of +1, it has 1 O at 0.97 Å. At a charge of −1, it has 1 Zn at 1.76 Å and 2 Mg at 1.94 Å.", "H₂ is taken as no richer than at 1000 K and 1 bar, and all else is at 0 K. Steam and hydrogen's other gaseous compounds are counted only as solids at 0 K, so in a crystal that hydrogen reduces easily the true formation energy is higher. With the Fermi level less than 1.24 eV above the valence-band top its energy is below zero, so it would form until it had pushed the Fermi level back.", "The remaining notes are on the crystal's structure and ground state.", "Another structure of this formula, one from the Materials Project in space group P-3m1, lies 38 meV per atom below the crystal."]}, "run_times": {"this_property": ["Our DFT code, r²SCAN single point (12 atoms, 72 k-points): 8 s on 4 vCPUs (AMD EPYC).", "Our DFT code, HSE06 single point (12 atoms, 36 k-points): 18 s on 16 vCPUs (AMD EPYC).", "Our DFT code, r²SCAN single point with band energies (12 atoms, 150 k-points, bands at 4 k-points): 12 s on 4 vCPUs (AMD EPYC).", "Our DFT code, r²SCAN DFPT Γ-point phonons, permittivity and Born charges with their ground state (12 atoms, 72 k-points, further k-points of its own for the field's response): 24 s on 16 vCPUs (AMD EPYC).", "pydefect, finite-size charge corrections, 12 runs: 2 s each on 4 vCPUs (AMD EPYC), summing to 24 s.", "Its runs, timed or not, include those on the perfect crystal, and any on an element, but not those behind its hull of competing phases."]}}